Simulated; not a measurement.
{"formula": "CaGeS2", "space_group": "P2_1/m", "property": "effective masses", "method": {"name": "r²SCAN+rVV10 without spin–orbit coupling or phonons, as the bare bands' conductivity masses, averaged over each edge's carriers at 300 K", "program": "The DFT code and BoltzTraP2 26.3.1", "known_error": "In our tests against HSE06 with spin–orbit coupling, r²SCAN's mean masses were 8% off for the electrons of 12 semiconductors and 13% off for the holes of nine, which were mostly too light."}, "notes": ["A carrier's mass is the harmonic mean over directions.", "The distance to the next band is the least at one k-point, among the states within 0.1 eV of the edge.", "Coordinates of k are in the reciprocal axes of the conventional cell.", "The remaining notes are on the crystal's structure and ground state.", "The gap in r²SCAN+rVV10 is typically 20 to 30% too narrow, by our tests."], "caution": "Some of these results are doubtful; see the notes after them.", "structure": {"cell": {"a": 4.049, "b": 3.877, "c": 11.181, "beta": 89.63}, "sites": [["Ca", "2e", 0.2482, 0.25, 0.372], ["Ge", "2e", 0.2186, 0.25, 0.8754], ["S", "2e", 0.1681, 0.25, 0.1236], ["S", "2e", 0.2499, 0.25, 0.6283]], "relaxed_in": "r²SCAN+rVV10", "starting_structure": "a calculated one from the Open Quantum Materials Database"}, "values": {"electron_mass_mₑ": 0.63, "electron_masses_by_direction_mₑ": {"along a": 0.42, "along b": 0.44, "along c": 11}, "electron_density_of_states_mass_mₑ": 3.1, "effective_density_of_conduction_states_at_300_K_per_cm3": 1.4e+20, "conduction_bottom_at": "near k = (0.5, 0.07, 0)", "distance_to_the_next_conduction_band_eV": 0.04, "hole_mass_mₑ": 0.46, "hole_masses_by_direction_mₑ": {"at 2° from a": 0.28, "along b": 0.35, "at 2° from the normal to the ab plane": 8.7}, "hole_density_of_states_mass_mₑ": 1.2, "effective_density_of_valence_states_at_300_K_per_cm3": 3.2e+19, "valence_top_at": "near k = (0.45, 0, −0.37)", "distance_to_the_next_valence_band_eV": 0.1}, "ground_state": {"method": "r²SCAN+rVV10", "program": "dft", "energy_above_hull_meV_per_atom": 97, "magnetic_order": "none"}, "notes_on_the_results": {"notes": ["A check of the slopes at some points suggests that the interpolation makes the electrons about 9% too light.", "The remaining notes are on the crystal's structure and ground state.", "The crystal's relaxation moved far from the starting structure.", "The crystal's strongest bonds, judged by their lengths, formed layers before its relaxation, and now form a three-dimensional network."]}, "run_times": {"this_property": ["r²SCAN+rVV10 single point with band energies, 2 runs (8 atoms, 50 k-points): 8 s (bands at 2 k-points) and 12 s (bands at 88 k-points) on 4 vCPUs (Intel Xeon).", "r²SCAN+rVV10 single point with band energies, 4 runs (8 atoms, 50 k-points): from 9 s to 15 s (both of those: bands at 320 k-points) on 16 vCPUs (AMD EPYC), summing to 45 s.", "BoltzTraP2, band interpolation and Boltzmann transport (8 atoms, 4 bands, 601 irreducible k-points): 7 s on 4 vCPUs (AMD EPYC).", "Together these used 14 vCPU-minutes."]}}